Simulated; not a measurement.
{"formula": "VRhPtZn", "space_group": "P4mm", "property": "magnetocrystalline anisotropy and orbital moments", "method": {"name": "r²SCAN with spin–orbit coupling, in the projected form, by second variation, summed by tetrahedra", "program": "dft", "known_error": "On 20 ferromagnetic metals in our tests, given their measured structures and orders, it had the measured easy direction for 16 and the anisotropy constant within a factor of two for 10, but another order can reverse its sign. r²SCAN has no unique form for spins that can tilt. On 60 random magnets with small cells, in the DFT code but with smearing, older PAW data and coarser k-meshes, the spin–orbit part in its multicollinear form, which we trust less, differed from the projected form's by a median of 21%, and had the other sign for 6. In the projected form, second variation came within 10% of self-consistent runs for 56 of the 58 of those that had both."}, "notes": ["With so heavy an element, second variation can be a third off a self-consistent result.", "The anisotropy is for 0 K, and includes the dipolar energy. We haven't tested the orbital moments against measurements.", "The remaining notes are on the crystal's structure and ground state.", "r²SCAN can give a metal moments that are too large, or that the real one lacks, and can choose the wrong order."], "values": {"anisotropy_constant_MJ_per_m3": 1.26, "anisotropy_energy_meV_per_magnetic_atom": 0.44, "easy_axis": "c", "direction_is_clear_of_the_k_point_error": true, "orbital_moments_μB": {"spins along c": {"V": 0.025, "Rh": 0.004}, "spins along a": {"V": 0.018, "Rh": 0.011}}}, "structure": {"cell": {"a": 2.807, "c": 7.033}, "sites": [["V", "1a", 0, 0, 0], ["Rh", "1b", 0.5, 0.5, 0.2319], ["Pt", "1b", 0.5, 0.5, 0.7392], ["Zn", "1a", 0, 0, 0.4806]], "relaxed_in": "r²SCAN", "starting_structure": "a calculated one from the Alexandria database"}, "ground_state": {"method": "r²SCAN", "program": "dft", "energy_above_hull_meV_per_atom": 34, "magnetic_order": "antiferromagnetic"}, "notes_on_the_results": {"notes": ["In the calculated order, spins are parallel out to 6.28 Å, and opposed in all of the V–V pairs at 7.03 Å and in all at 7.57 Å. The real crystal's pattern can be another.", "Spin–orbit coupling is added to the collinear state by second variation. In r²SCAN the spin moments within atomic spheres are V ±1.04, Rh ±0.06 μB.", "The easy axis is c. Spins at right angles to it, along a, cost 0.44 meV per magnetic atom more, so K = 1.26 MJ/m³, to within about 0.07 from the k-points and how they are summed.", "In meV per magnetic atom, the energy along a less that along c is made of +0.45 from spin–orbit coupling in second variation with smearing, +0.01 from removing the smearing and −0.02 from the dipolar fields between the atoms (without a sample's shape). Half the change in each element's spin–orbit energy is V −0.08, Rh +0.08, Pt +0.41, Zn −0.01. That splits what two elements cause together equally between them, and would add up to the first part if second order were exact.", "Orbital moments are means over a site's atoms, projected on orthogonalised (Löwdin) atomic orbitals, in second variation, and positive where parallel to the atom's spin.", "The dipolar part is summed over the spin density of the run without spin–orbit coupling. It leaves out each atom's field on itself, taking an atom to be all the points that lie nearest to it.", "In its projected form, r²SCAN sees the spin density only along the direction that is being tested, so a tilt of the spins away from that direction has no exchange field.", "The finest k-mesh has 4,056 points. The directions' energies are summed on it by tetrahedra, which have no smearing but converge more slowly with the k-mesh. The density, the spin and orbital moments and the elements' shares have a Gaussian smearing of 0.1 eV. The PAW data and the cutoff, of 627 eV, are the defaults of the DFT code."]}, "run_times": {"this_property": ["r²SCAN single point (8 atoms, 507 k-points, spin-polarised): 25 s on 4 vCPUs (Intel Xeon).", "NumPy and SciPy, dipolar sum over the spin density: 3 s on 4 vCPUs (Intel Xeon).", "r²SCAN single point with force-theorem magnetic anisotropy, continued from the converged state (8 atoms, 507 k-points, 4,056-point k-mesh for the non-self-consistent bands, spin-polarised): 7.0 min on 4 vCPUs (Intel Xeon).", "Together these used 30 vCPU-minutes."]}}